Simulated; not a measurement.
{"formula": "La5Sb2", "space_group": "C2/c", "property": "Mössbauer parameters", "of": {"nucleus": "121Sb"}, "method": {"name": "r²SCAN+rVV10", "program": "dft", "known_error": "In our tests its isomer shifts missed 16 measured ones by 0.5 mm/s on average, and its quadrupole couplings missed 83 measured ones of various elements, three of them Sb's, by 10% in the median."}, "notes": ["The parameters are for atoms at rest. Velocities are for the γ ray of 37.13 keV. The coupling is eQVzz, for the ground level's tabulated quadrupole moment Q of −543 mb (Stone, IAEA, INDC(NDS)-0833, 2021).", "The hyperfine field rests on the calculated magnetic order, leaves out its orbital and dipolar parts, and isn't given as a value. At Sb in Pd₂MnSb it was 15% too large (Phys. Rev. C 13, OSTI 7362589).", "The isomer shift is against InSb, from the density at the nucleus by a straight line that is fitted to the measured shifts of 16 sites. In our tests that line put InSb itself at +0.47 mm/s, and not at zero. How well it ranks similar crystals hasn't been tested.", "Spin–orbit coupling is left out, which can move the gradients at and beside Sb. In our tests it moved some heavy elements' by next to nothing, and Bi's in Bi₂Se₃ by over half.", "The gradients are those of the magnetic state, whose order, uneven filling of the orbitals or slight distortion can give a site a gradient or an asymmetry that the structure's symmetry forbids.", "The remaining notes are on the crystal's structure and ground state.", "r²SCAN+rVV10 can give a metal moments that are too large, or that the real one lacks, and can choose the wrong order."], "caution": "The crystal's structure or ground state is in some doubt; see the notes after the results.", "structure": {"cell": {"a": 17.149, "b": 6.521, "c": 8.681, "beta": 96.09}, "sites": [["La", "4e", 0, 0.158, 0.25], ["La", "8f", 0.0898, 0.3605, 0.9324], ["La", "8f", 0.2323, 0.0721, 0.3275], ["Sb", "8f", 0.1039, 0.1666, 0.5828]], "relaxed_in": "r²SCAN+rVV10", "starting_structure": "a calculated one from the Alexandria database"}, "values": {"sites": {"Sb": {"isomer_shift_mm_per_s": 1.31, "quadrupole_coupling_mm_per_s": -3.15, "Vzz_1e21_V_per_m2": 7.19, "asymmetry": 0.61, "Vzz_axis": "at 79° to its shortest bond (to La)", "contact_hyperfine_field_T": null}}}, "ground_state": {"method": "r²SCAN+rVV10", "program": "dft", "energy_above_hull_meV_per_atom": 88, "magnetic_order": "antiferromagnetic", "kind_of_order_is_decided_in_this_method": false}, "notes_on_the_results": {"notes": ["At Sb the calculation gives a contact hyperfine field of size 0.8 T.", "By Löwdin's projections, Sb's valence shell holds 1.49 s and 3.72 p electrons, of which the p orbital along the axis of Vzz holds 1.23 electrons, and the two across it 1.25 each on average. These counts move charge from anions to cations, so they compare only between sites with like neighbours, and to about 0.03 electron. In our tests an imbalance of under 0.2 electron followed the gradient poorly. In a few test crystals an s electron was worth about −19 mm/s of shift, and a p electron +1.", "The remaining notes are on the crystal's structure and ground state.", "The magnetic order is undecided, since the lowest states are too close to rank with confidence."]}, "run_times": {"this_property": ["r²SCAN+rVV10 single point with electric field gradients, 2 runs (28 atoms, spin-polarised): 4.5 min (60 k-points) and 4.6 min (120 k-points) on 16 vCPUs (Intel Xeon).", "r²SCAN+rVV10 single point (28 atoms, 120 k-points, spin-polarised): 7.4 min on 16 vCPUs (Intel Xeon).", "Together these used 4.4 vCPU-hours."]}}